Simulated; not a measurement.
{"formula": "Mg3Rh2PdSn3", "space_group": "P-62m", "property": "Bader charges", "method": {"name": "r²SCAN, with Bader's analysis of the density", "program": "our DFT code", "known_error": "In our tests on over 100 crystals, our DFT code's and VASP's mean charges of an element differed by 0.01 e in the median, and by about 0.3 e at most, in perchlorates, where our DFT code's match a calculation with all the electrons."}, "notes": ["A Bader charge is not an oxidation state: in a salt it's usually smaller, and in an alloy it also counts how the atoms share the space.", "Our own script averages the atoms' charges, and gives any maximum of the density on a bond between two like atoms of a non-metal or metalloid to those atoms.", "Electrons between the atoms, as in an electride, count as an atom's unless the density has a maximum there.", "The values leave out spin–orbit coupling."], "values": {"mean_charges_e": {"Mg": 1.59, "Rh": -1.22, "Pd": -1.84, "Sn": -0.16}, "mean_basin_volumes_Å3": {"Mg": 5.8, "Rh": 23.0, "Pd": 26.6, "Sn": 23.6}}, "structure": {"cell": {"a": 7.477, "c": 3.32}, "sites": [["Mg", "3f", 0.2779, 0, 0], ["Rh", "2c", "1/3", "2/3", 0], ["Pd", "1b", 0, 0, 0.5], ["Sn", "3g", 0.6221, 0, 0.5]], "relaxed_in": "r²SCAN", "starting_structure": "a calculated one from the Alexandria database"}, "ground_state": {"method": "r²SCAN", "program": "our DFT code", "energy_above_hull_meV_per_atom": 67, "magnetic_order": "none"}, "run_times": {"this_property": ["Our DFT code, r²SCAN single point with Bader charges (9 atoms, 735 k-points): 34 s on 4 vCPUs (AMD EPYC)."]}}